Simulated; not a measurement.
{"formula": "RbNa3Ca4Br12", "space_group": "Im-3", "property": "band gap", "method": {"name": "HSE06, without phonons or spin–orbit coupling, but for the values that name the coupling", "program": "dft"}, "notes": ["The change that spin–orbit coupling makes to the gap is from HSE06 made self-consistent with it."], "structure": {"cell": {"a": 10.807}, "sites": [["Rb", "2a", 0, 0, 0], ["Na", "6b", 0, 0.5, 0.5], ["Ca", "8c", 0.25, 0.25, 0.25], ["Br", "24g", 0, 0.1819, 0.3043]], "relaxed_in": "r²SCAN+rVV10", "starting_structure": "a calculated one from the Alexandria database"}, "values": {"band_gap_eV": 5.68, "gap_type": "indirect, but nearly direct", "valence_top_at": "H", "conduction_bottom_at": "Γ", "least_direct_gap_eV": 5.7, "least_direct_gap_at": "Γ", "band_gap_with_spin_orbit_eV": 5.53, "gap_type_with_spin_orbit": "direct", "valence_top_with_spin_orbit_at": "Γ", "least_direct_gap_with_spin_orbit_eV": 5.53}, "ground_state": {"method": "r²SCAN+rVV10", "program": "dft", "energy_above_hull_meV_per_atom": 27, "band_gap_eV": 5.1, "magnetic_order": "none"}, "notes_on_the_results": {"on_the_method": {"known_error": "In our tests on ten ionic halides to which it gave 4 to 6 eV, HSE06 was 1.1 to 2.6 eV narrower than the measured band gap."}}, "run_times": {"this_property": ["HSE06 single point with band energies (20 atoms, 2×2×2 k-mesh, bands at 1 k-point): 20 s on 16 vCPUs (Intel Xeon).", "r²SCAN+SOC single point with band energies (20 atoms, 3×3×3 k-mesh, with a search for the band edges over many further k-points): 11 s on 16 vCPUs (AMD EPYC).", "HSE06+SOC single point (20 atoms, 2×2×2 k-mesh): 35 s on 16 vCPUs (AMD EPYC).", "r²SCAN single point, 2 runs (20 atoms): 5 s (3×3×3 k-mesh) and 7 s (4×4×4 k-mesh) on 4 vCPUs (AMD EPYC).", "r²SCAN single point with band energies (20 atoms, 3×3×3 k-mesh, bands at 25 k-points): 13 s on 16 vCPUs (Intel Xeon).", "r²SCAN single point with band energies (20 atoms, 3×3×3 k-mesh, bands at 14 k-points): 10 s on 4 vCPUs (AMD EPYC).", "Together these used 23 vCPU-minutes."]}}